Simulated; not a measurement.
{"formula": "VMnP", "space_group": "Pnma", "property": "electric field gradients and quadrupole couplings", "method": {"name": "r²SCAN", "program": "dft", "known_error": "In our tests on 74 crystals, none a known magnet or with a U, 83 quadrupole couplings lay typically 10% from the measured ones, but small ones can be far off, and in four salts with nearly degenerate d orbitals Fe's Mössbauer splittings were mostly 1.6 to 3 times too large."}, "notes": ["The gradients are for atoms at rest. Vzz is the tensor's principal value of largest size. A coupling is the size of eQVzz/h, for the isotope's tabulated quadrupole moment Q (Stone, IAEA, INDC(NDS)-0833, 2021).", "The gradients are those of the magnetic state, whose order, uneven filling of the orbitals or slight distortion can give a site a gradient or an asymmetry that the structure's symmetry forbids. Where it makes a site's atoms differ, the largest is given. An NQR line leaves out the hyperfine field of that order, which would split it.", "The remaining notes are on the crystal's structure and ground state.", "r²SCAN can give a metal moments that are too large, or that the real one lacks, and can choose the wrong order."], "caution": "Some of these results are doubtful; see the notes after them.", "structure": {"cell": {"a": 5.968, "b": 3.367, "c": 7.138}, "sites": [["V", "4c", 0.0355, 0.25, 0.1641], ["Mn", "4c", 0.1417, 0.25, 0.5618], ["P", "4c", 0.2584, 0.25, 0.8649]], "relaxed_in": "r²SCAN", "starting_structure": "a calculated one from the Open Quantum Materials Database"}, "values": {"sites": {"V": {"Vzz_1e21_V_per_m2": -1.12, "asymmetry": 0.13, "Vzz_axis": "towards a neighbouring P", "isotope": "51V", "quadrupole_coupling_size_MHz": 1.41, "highest_NQR_line_MHz": 0.301}, "Mn": {"Vzz_1e21_V_per_m2": 1.81, "asymmetry": 0.82, "isotope": "55Mn", "quadrupole_coupling_size_MHz": 14.5, "highest_NQR_line_MHz": 3.94}, "P": {"Vzz_1e21_V_per_m2": 1.74, "asymmetry": 0.08}}}, "ground_state": {"method": "r²SCAN", "program": "dft", "energy_above_hull_meV_per_atom": 0, "magnetic_order": "antiferromagnetic"}, "notes_on_the_results": {"notes": ["Among the atoms of V, Vzz lies along 2 different directions.", "By Löwdin's projections, V's d orbitals hold 4.10 electrons, and dxy + dx²−y² − (dxz + dyz)/2 − dz² is −0.03, with z along the axis of Vzz. These counts move charge from anions to cations, so they compare only between sites with like neighbours, and to about 0.03 electron. A positive imbalance makes Vzz more positive, but uneven p orbitals, which aren't counted, often outweigh it.", "At Mn and P, a coarser mesh of k-points may change the gradient by up to a quarter, or by 0.04 × 10²¹ V/m² where it is small.", "Where the asymmetry is near 1, Vzz's sign and axis say little."]}, "run_times": {"this_property": ["r²SCAN single point with electric field gradients, 2 runs (12 atoms, spin-polarised): 60 s (600 k-points) and 1.9 min (1,344 k-points) on 16 vCPUs (AMD EPYC).", "r²SCAN single point (12 atoms, 600 k-points, spin-polarised): 60 s on 16 vCPUs (AMD EPYC).", "Together these used 62 vCPU-minutes."]}}